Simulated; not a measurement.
{"formula": "C6H4BF3N2Se", "space_group": "P-1", "property": "band gap", "method": {"name": "HSE06, without phonons or spin–orbit coupling, but for the values that name the coupling", "program": "dft", "known_error": ""}, "notes": ["Coordinates of k are in the reciprocal axes of the conventional cell."], "structure": {"cell": {"a": 6.197, "b": 7.991, "c": 8.552, "alpha": 97.97, "beta": 107.63, "gamma": 104.06}, "sites": [["C", "2i", 0.0346, 0.33, 0.3277], ["C", "2i", 0.0832, 0.676, 0.8442], ["C", "2i", 0.0976, 0.7552, 0.5768], ["C", "2i", 0.3218, 0.7604, 0.9131], ["C", "2i", 0.344, 0.8413, 0.6519], ["C", "2i", 0.4516, 0.8411, 0.8172], ["H", "2i", 0.017, 0.3841, 0.0835], ["H", "2i", 0.3586, 0.0968, 0.1227], ["H", "2i", 0.416, 0.7672, 0.044], ["H", "2i", 0.444, 0.9029, 0.5803], ["B", "2i", 0.0375, 0.8121, 0.2726], ["N", "2i", 0.0381, 0.26, 0.5818], ["N", "2i", 0.2649, 0.4099, 0.4111], ["Se", "2i", 0.3439, 0.3828, 0.6207], ["F", "2i", 0.1335, 0.9945, 0.325], ["F", "2i", 0.1702, 0.2389, 0.8672], ["F", "2i", 0.2042, 0.7351, 0.2445]], "relaxed_in": "r²SCAN+rVV10", "starting_structure": "a measured one from the Crystallography Open Database"}, "values": {"band_gap_eV": 2.69, "gap_type": "indirect", "valence_top_at": "zone-boundary point k = (0, 0.5, 0)", "conduction_bottom_at": "zone-boundary point k = (−0.5, 0.5, 0.5)", "least_direct_gap_eV": 2.8, "least_direct_gap_at": "zone-boundary point k = (−0.5, 0.5, 0.5)", "band_gap_with_spin_orbit_eV": 2.69}, "ground_state": {"method": "r²SCAN+rVV10", "program": "dft", "energy_above_hull_meV_per_atom": 264, "band_gap_eV": 2.05, "magnetic_order": "none"}, "notes_on_the_results": {"notes": ["Spin–orbit coupling doesn't change the gap in r²SCAN on this structure, and so is taken not to change HSE06's."]}, "run_times": {"this_property": ["HSE06 single point with band energies (34 atoms, 36 k-points, bands at 6 k-points): 24 s on 32 vCPUs (AMD EPYC).", "r²SCAN single point, 2 runs (34 atoms): 7 s (36 k-points) and 15 s (120 k-points) on 16 vCPUs (AMD EPYC).", "r²SCAN single point with band energies, 2 runs (34 atoms, 36 k-points): 17 s (bands at 118 k-points) and 23 s (bands at 30 k-points) on 16 vCPUs (AMD EPYC).", "r²SCAN+SOC single point with band energies (34 atoms, 36 k-points, with a search for the band edges over many further k-points): 22 s on 16 vCPUs (AMD EPYC).", "Together these used 35 vCPU-minutes.", "Of these, the runs added for a study of the band edges with spin–orbit coupling (methods run: r²SCAN, r²SCAN+SOC) used 22 vCPU-minutes.", "A calculation may also rest on runs that weren't added for it."]}}